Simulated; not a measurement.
{"film": "amorphous GeS₂", "gas": "HCl", "bond": "Ge–S", "reaction": "Ge–S + HCl → Ge–Cl + H–S", "method": "Plane-wave PAW DFT in VASP 6.6.1, at Γ, in fixed periodic cells with one molecule and no spin. The learned potential PET-MAD, with D3(BJ), proposed paths from each bond's roomiest sides, chose the bonds that DFT repeats, and chose the optimiser's steps. r²SCAN+rVV10 converged every minimum and saddle on its own forces at 400 eV, and relaxed down both sides of each saddle. Vibrations, and the energies that an outcome or a doubt quotes, are also at those settings. The other energies are single points at those structures, at 600 eV and with harder PAW datasets for most non-metals, in r²SCAN+rVV10, r²SCAN, rev-vdW-DF2 and PBE0-D3(BJ), of which the last three may prefer other structures. The top and the products were also tried as a triplet and with opposed spins, in r²SCAN+rVV10.", "cells": "The film is modelled by 6 periodic cells, with no surface, which were chosen from 10 for a low energy and a wide gap. First a learned NEP potential quenched them from the melt at a median of about 0.5 K/ps under 0.3 GPa, and the learned PET-MAD-S 1.6 annealed those. r²SCAN, in an earlier build of our DFT code, then aged each by keeping whichever of over 100 local disturbances lowered it, and r²SCAN+rVV10 relaxed it to zero stress. This record uses 3 of them, with their atoms relaxed again in VASP.", "atoms_in_a_cell": {"Ge": 34, "S": 68}, "check_against_measurements": "These reactions missed our check against the literature, which is thin, and covers only H₂O and H₂ at Si–O, Ge–O, Si–Si and Si–N. With zero-point energies, r²SCAN+rVV10's lowest energies of reaction were 0.5 to 1.6 eV under four measured enthalpies, in silica, a sodium silicate and amorphous silicon, with one sign right. That mean error of 1.1 eV, or 530% of their size, misses both our first mark of 35% and the looser 0.3 eV that replaced it. Looking afterwards, we found each measured value between our lowest and typical ones, so these quickly made cells' most strained bonds are probably weaker than those that such measurements see. Only two of three measured orders were right, as H₂ came out harder to free from silicon than from its nitride. Two barriers met their mark of 25% on average, which says little: H₂'s release from silicon was 36% too high, and SiO₂'s typical barrier for H₂O matched a value that a model only extrapolates from the growth of cracks.", "known_errors": "In 14 such reactions of small molecules, all four functionals put the top too low against CCSD(T), by 0.16 to 0.23 eV on average (12 to 18%). So their agreement doesn't bound the error, and a rate may be 10³ to 10⁴ times too high at 25 °C, though tunnelling would raise the true one. Their energies of reaction were 0.03 to 0.05 eV off (4 to 8%). At 26 bonds in films, none of them a sulphide or selenide, our second DFT code agreed in r²SCAN+rVV10 to about 0.01 eV (1 to 2%). So did a 2×2×2 mesh, but for In₂O₃ and silicon's Si–Si, where it was 0.05 to 0.08 eV higher (3 to 13%). The search can miss the molecule's lowest pose near a bond, which leaves a barrier too low. The rest is by the learned potential. In a cell twice as wide, tops moved by 0.05 eV on average (3%) and products by 0.08 eV (13%), mostly down. The choice of random bonds leaves a typical value unsure by about 0.2 eV (11% of a top, and 27% of an energy of reaction), and a lowest value depends on these cells' few most strained bonds. In eight cases of silicon's compounds with no metal, a search with twice the effort moved no lowest or median top or energy of reaction by over 0.07 eV (7% of their mean size).", "definitions": "The molecule H–Y splits across one of the film's bonds M–X, to give M–Y and X–H. Here M is Ge, X is S, and Y is the molecule's Cl. Energies over the free gas include the strain of making room in a cell of fixed volume, which a surface would spare, and which can outweigh the bonds' own energies in a dense film or for a large molecule. The molecule reacts alone, inside the film. A second molecule, a surface, a charge or a radical can lower the barrier greatly. Other reactions, as where H goes to an atom that isn't bonded to M, weren't searched, and may be easier or end lower. These products too may lie lower once they have moved further apart. The top is the path's highest saddle, and the barrier counts from the lowest minimum found before it, which is usually the intact molecule near the bond or bound to M. Its way through the film to that minimum isn't included, and may be the slower step. The potential also proposed other forms of the molecule and of the products near the path's two ends, and the ways between those and the path weren't followed. The energy of reaction is that of the products' lowest form found. Where the film relaxed lower once the gas was taken away, energies count from that. Rates are for one bond, by harmonic transition-state theory, with no tunnelling or back reaction. Only the molecule, M, X and X's own H vibrate, none more softly than 60 cm⁻¹. A prefactor goes with the barrier as given, and so holds the zero-point term. The rate at 1 bar is the rate once there times the chance that a molecule is there, in equilibrium with an ideal gas, and free energies have each gas at 1 bar. The film needn't last at these temperatures.", "search": "The cells have 395 such bonds. The potential searched 24 at random, and 24 more whose tops or products were their cell's lowest in a quicker look at the rest. At the random ones it found a saddle at 22, other bonds reacting too or instead at 1 and products that didn't last at 1. Those counts aren't DFT's.", "summary_eV": {"the lowest top over the free gas": {"r²SCAN+rVV10": -0.12, "r²SCAN": 0.16, "rev-vdW-DF2": -0.1, "PBE0-D3(BJ)": -0.09, "note": "Of the 7 bonds studied, the molecule splits at another bond first at 2. M and X stay bonded."}, "the barrier at the bond with the lowest top": {"r²SCAN+rVV10": 0.05, "r²SCAN": 0.05, "rev-vdW-DF2": 0.04, "PBE0-D3(BJ)": 0.11, "note": "Of the 7 bonds studied, the molecule splits at another bond first at 2. M and X stay bonded."}, "the lowest energy of reaction": {"r²SCAN+rVV10": -0.88, "r²SCAN": -0.62, "rev-vdW-DF2": -0.75, "PBE0-D3(BJ)": -0.89, "note": "M and X stay bonded."}, "a typical top over the free gas": {"r²SCAN+rVV10": 0.95, "r²SCAN": 1.22, "rev-vdW-DF2": 0.83, "PBE0-D3(BJ)": 1.03, "note": "It's over 3 bonds. A doubt at one of them: The path's stretches weren't all joined by saddles' own descents, so it may have a further hump."}, "a typical barrier": {"r²SCAN+rVV10": 1.11, "r²SCAN": 1.12, "rev-vdW-DF2": 0.98, "PBE0-D3(BJ)": 1.24, "note": "It's over 3 bonds. A doubt at one of them: The path's stretches weren't all joined by saddles' own descents, so it may have a further hump."}, "a typical energy of reaction": {"r²SCAN+rVV10": 0.02, "r²SCAN": 0.29, "rev-vdW-DF2": 0.0, "PBE0-D3(BJ)": 0.04, "note": "It's over 3 bonds."}}, "methods_agree_on": {"the sign of the lowest energy of reaction": true, "the sign of a typical energy of reaction": true, "the order of the bonds' tops": true, "the order of their energies of reaction": true}, "bonds": [{"cell": 1, "atoms_M_and_X": [15, 35], "chosen_for": "a low top", "outcome": "The path has one saddle. With the final settings and zero-point energies next to no barrier is left, so it has no rate. M and X stay bonded in the products.", "over_the_free_gas_and_the_bare_film_eV": {"before the top": {"r²SCAN+rVV10": -0.16, "r²SCAN": 0.11, "rev-vdW-DF2": -0.14, "PBE0-D3(BJ)": -0.2}, "top": {"r²SCAN+rVV10": -0.12, "r²SCAN": 0.16, "rev-vdW-DF2": -0.1, "PBE0-D3(BJ)": -0.09}, "products": {"r²SCAN+rVV10": -0.74, "r²SCAN": -0.47, "rev-vdW-DF2": -0.68, "PBE0-D3(BJ)": -0.73}}, "barrier_eV": {"r²SCAN+rVV10": 0.05, "r²SCAN": 0.05, "rev-vdW-DF2": 0.04, "PBE0-D3(BJ)": 0.11}, "r²SCAN+rVV10": {"zero-point_energies_to_add_eV": {"before the top": 0.04, "top": 0.01, "products": 0.06}, "top's_imaginary_wavenumber_with_the_rest_of_the_film_held_per_cm": 105, "bare_film": {"M's_neighbours_Å": "S 2.34, S 2.35", "X's_neighbours_Å": "Ge 2.19, Ge 2.35", "angles_at_X_from_M_degrees": [83], "distances_Å": {"M–X": 2.35}, "Bader_charges": {"M": 0.88, "X": -0.76}, "gap_at_Γ_eV": {"r²SCAN+rVV10": 1.96, "PBE0-D3(BJ)": 3.29}}, "before the top": {"distances_Å": {"M–X": 2.35, "M–Y": 2.78, "Y–H": 1.31, "X–H": 3.0}, "Bader_charges": {"M": 0.91, "X": -0.78, "Y": -0.34, "H": 0.34}, "Y's_neighbours_Å": "H 1.31", "gap_at_Γ_eV": {"r²SCAN+rVV10": 1.93, "PBE0-D3(BJ)": 3.26}}, "top": {"distances_Å": {"M–X": 2.46, "M–Y": 2.65, "Y–H": 1.39, "X–H": 1.93}, "Bader_charges": {"M": 0.93, "X": -0.76, "Y": -0.42, "H": 0.36}, "gap_at_Γ_eV": {"r²SCAN+rVV10": 1.93, "PBE0-D3(BJ)": 3.25}}, "products": {"distances_Å": {"M–X": 2.83, "M–Y": 2.24, "Y–H": 2.8, "X–H": 1.35}, "Bader_charges": {"M": 0.97, "X": -0.35, "Y": -0.59, "H": 0.03}, "Y's_neighbours_Å": "Ge 2.24", "gap_at_Γ_eV": {"r²SCAN+rVV10": 2.0, "PBE0-D3(BJ)": 3.34}}, "atoms_about_M_at_the_top_Å": "Ge(M) 0.00 0.00 0.00; S -2.19 0.86 -0.14; H(H) 0.12 0.60 2.37; S(X) -0.57 -1.18 2.09; Cl(Y) 0.74 1.73 1.85; Ge -2.59 -0.68 1.38", "rates": {"25 °C": {"free_energy_of_reaction_eV": -0.28}, "400 °C": {"free_energy_of_reaction_eV": 0.22}, "900 °C": {"free_energy_of_reaction_eV": 0.86}}}}, {"cell": 1, "atoms_M_and_X": [15, 53], "chosen_for": "a low top", "outcome": "The path has one saddle. The barrier counts from another minimum of the molecule's, which lies 0.05 eV under the path's start.", "over_the_free_gas_and_the_bare_film_eV": {"before the top": {"rev-vdW-DF2": -0.1, "PBE0-D3(BJ)": -0.1}, "top": {"r²SCAN+rVV10": 0.1, "r²SCAN": 0.38, "rev-vdW-DF2": 0.07, "PBE0-D3(BJ)": 0.17}, "products": {"r²SCAN+rVV10": -0.69, "r²SCAN": -0.42, "rev-vdW-DF2": -0.62, "PBE0-D3(BJ)": -0.69}}, "barrier_eV": {"rev-vdW-DF2": 0.17, "PBE0-D3(BJ)": 0.27}, "r²SCAN+rVV10": {"zero-point_energies_to_add_eV": {"before the top": 0.04, "top": -0.03, "products": 0.06}, "top's_imaginary_wavenumber_with_the_rest_of_the_film_held_per_cm": 385, "bare_film": {"M's_neighbours_Å": "S 2.34, S 2.35", "X's_neighbours_Å": "Ge 2.19, Ge 2.34", "angles_at_X_from_M_degrees": [83], "distances_Å": {"M–X": 2.34}, "Bader_charges": {"M": 0.88, "X": -0.77}, "gap_at_Γ_eV": {"r²SCAN+rVV10": 1.96, "PBE0-D3(BJ)": 3.29}}, "before the top": {"distances_Å": {"M–X": 2.34, "M–Y": 3.1, "Y–H": 1.32, "X–H": 4.18}, "Bader_charges": {"M": 0.9, "X": -0.76, "Y": -0.39, "H": 0.33}, "Y's_neighbours_Å": "H 1.32", "gap_at_Γ_eV": {"r²SCAN+rVV10": 1.9, "PBE0-D3(BJ)": 3.23}}, "top": {"distances_Å": {"M–X": 2.51, "M–Y": 2.65, "Y–H": 1.56, "X–H": 1.62}, "Bader_charges": {"M": 0.95, "X": -0.68, "Y": -0.53, "H": 0.32}, "gap_at_Γ_eV": {"r²SCAN+rVV10": 1.89, "PBE0-D3(BJ)": 3.21}}, "products": {"distances_Å": {"M–X": 2.89, "M–Y": 2.22, "Y–H": 3.38, "X–H": 1.36}, "Bader_charges": {"M": 0.97, "X": -0.38, "Y": -0.58, "H": 0.04}, "Y's_neighbours_Å": "Ge 2.22", "gap_at_Γ_eV": {"r²SCAN+rVV10": 2.05, "PBE0-D3(BJ)": 3.4}}, "atoms_about_M_at_the_top_Å": "Ge(M) 0.00 0.00 0.00; S -1.56 -1.46 1.10; H(H) -1.60 1.63 -0.85; S(X) -1.72 0.32 -1.81; Cl(Y) -1.01 2.42 0.36; S 1.24 -2.31 -0.98; Ge -3.03 -0.80 -0.36", "rates": {"25 °C": {"log10_prefactor_per_s": 13.6, "log10_rate_once_there_per_s": 10.4, "log10_rate_at_1_bar_per_s": 4.2, "its_range_over_the_methods": [-0.4, 4.7], "free_energy_of_reaction_eV": -0.23}, "400 °C": {"log10_prefactor_per_s": 13.0, "log10_rate_once_there_per_s": 11.6, "log10_rate_at_1_bar_per_s": 4.9, "its_range_over_the_methods": [2.9, 5.2], "free_energy_of_reaction_eV": 0.28}, "900 °C": {"log10_prefactor_per_s": 12.8, "log10_rate_once_there_per_s": 12.0, "log10_rate_at_1_bar_per_s": 5.4, "its_range_over_the_methods": [4.2, 5.5], "free_energy_of_reaction_eV": 0.92}}}}, {"cell": 2, "atoms_M_and_X": [4, 55], "chosen_for": "being typical", "outcome": "The path has one saddle. The products' lowest form is 0.72 eV under the path's own end. M and X are still bonded at the path's end, so any barrier to their parting isn't included.", "over_the_free_gas_and_the_bare_film_eV": {"before the top": {"r²SCAN+rVV10": 0.22, "r²SCAN": 0.5, "rev-vdW-DF2": 0.22, "PBE0-D3(BJ)": 0.16}, "top": {"r²SCAN+rVV10": 1.12, "r²SCAN": 1.39, "rev-vdW-DF2": 1.01, "PBE0-D3(BJ)": 1.17}, "products": {"r²SCAN+rVV10": 0.05, "r²SCAN": 0.33, "rev-vdW-DF2": 0.02, "PBE0-D3(BJ)": 0.06}}, "barrier_eV": {"r²SCAN+rVV10": 0.9, "r²SCAN": 0.9, "rev-vdW-DF2": 0.79, "PBE0-D3(BJ)": 1.01}, "r²SCAN+rVV10": {"zero-point_energies_to_add_eV": {"before the top": 0.05, "top": 0.0, "products": 0.06}, "top's_imaginary_wavenumber_with_the_rest_of_the_film_held_per_cm": 357, "bare_film": {"M's_neighbours_Å": "S 2.21, S 2.25, S 2.25, S 2.27", "X's_neighbours_Å": "Ge 2.21, Ge 2.24", "angles_at_X_from_M_degrees": [98], "distances_Å": {"M–X": 2.21}, "Bader_charges": {"M": 1.34, "X": -0.7}, "gap_at_Γ_eV": {"r²SCAN+rVV10": 1.5, "PBE0-D3(BJ)": 2.79}}, "before the top": {"distances_Å": {"M–X": 2.19, "M–Y": 4.33, "Y–H": 1.31, "X–H": 3.03}, "Bader_charges": {"M": 1.35, "X": -0.69, "Y": -0.39, "H": 0.33}, "Y's_neighbours_Å": "H 1.31", "gap_at_Γ_eV": {"r²SCAN+rVV10": 1.46, "PBE0-D3(BJ)": 2.75}}, "top": {"distances_Å": {"M–X": 2.36, "M–Y": 2.69, "Y–H": 1.82, "X–H": 1.45}, "Bader_charges": {"M": 1.36, "X": -0.52, "Y": -0.6, "H": 0.27}, "gap_at_Γ_eV": {"r²SCAN+rVV10": 1.5, "PBE0-D3(BJ)": 2.79}}, "products": {"distances_Å": {"M–X": 4.39, "M–Y": 2.15, "Y–H": 4.03, "X–H": 1.36}, "Bader_charges": {"M": 1.45, "X": -0.39, "Y": -0.52, "H": 0.06}, "Y's_neighbours_Å": "Ge 2.15", "other_bonds_changed": {"made": {"Ge–S": 1}}, "gap_at_Γ_eV": {"r²SCAN+rVV10": 1.38, "PBE0-D3(BJ)": 2.66}}, "atoms_about_M_at_the_top_Å": "Ge(M) 0.00 0.00 0.00; S 1.32 -1.48 1.08; S -2.26 0.05 -0.09; S -0.25 -0.27 -2.30; S(X) 1.42 1.87 -0.18; H(H) 0.59 2.27 0.94; Cl(Y) -0.25 1.39 2.29; Ge 0.80 2.69 -2.27; S -1.80 3.96 1.45", "rates": {"25 °C": {"log10_prefactor_per_s": 13.4, "log10_rate_once_there_per_s": -1.8, "log10_rate_at_1_bar_per_s": -13.4, "its_range_over_the_methods": [-17.9, -11.4], "free_energy_of_reaction_eV": 0.53}, "400 °C": {"log10_prefactor_per_s": 13.1, "log10_rate_once_there_per_s": 6.3, "log10_rate_at_1_bar_per_s": -2.8, "its_range_over_the_methods": [-4.8, -1.9], "free_energy_of_reaction_eV": 1.08}, "900 °C": {"log10_prefactor_per_s": 13.0, "log10_rate_once_there_per_s": 9.1, "log10_rate_at_1_bar_per_s": 1.0, "its_range_over_the_methods": [-0.2, 1.5], "free_energy_of_reaction_eV": 1.76}}}}, {"cell": 2, "atoms_M_and_X": [33, 47], "chosen_for": "low products", "outcome": "By the potential, the molecule splits at another bond first, so only these products are given, as DFT relaxed them from the potential's. M and X stay bonded in the products.", "over_the_free_gas_and_the_bare_film_eV": {"products": {"r²SCAN+rVV10": -0.88, "r²SCAN": -0.62, "rev-vdW-DF2": -0.75, "PBE0-D3(BJ)": -0.89}}, "r²SCAN+rVV10": {"zero-point_energies_to_add_eV": {"products": 0.07}, "bare_film": {"M's_neighbours_Å": "S 2.14, S 2.14, S 2.15", "X's_neighbours_Å": "Ge 2.14, Ge 2.34", "angles_at_X_from_M_degrees": [104], "distances_Å": {"M–X": 2.14}, "Bader_charges": {"M": 1.31, "X": -0.64}, "gap_at_Γ_eV": {"r²SCAN+rVV10": 1.5, "PBE0-D3(BJ)": 2.79}}, "products": {"distances_Å": {"M–X": 2.34, "M–Y": 2.13, "Y–H": 3.28, "X–H": 1.36}, "Bader_charges": {"M": 1.52, "X": -0.35, "Y": -0.49, "H": 0.11}, "Y's_neighbours_Å": "Ge 2.13", "gap_at_Γ_eV": {"r²SCAN+rVV10": 1.64, "PBE0-D3(BJ)": 2.95}}, "atoms_about_M_in_the_products_Å": "Ge(M) 0.00 0.00 0.00; Cl(Y) -0.29 0.08 2.11; S -0.34 -2.04 -0.74; S 1.89 0.99 -0.53; S(X) -1.57 1.41 -1.01; H(H) -1.66 2.25 0.06; Ge -3.72 0.36 -0.41; S -0.57 3.64 1.95; S -3.64 3.86 0.69", "rates": {"25 °C": {"free_energy_of_reaction_eV": -0.37}, "400 °C": {"free_energy_of_reaction_eV": 0.21}, "900 °C": {"free_energy_of_reaction_eV": 0.95}}}}, {"cell": 2, "atoms_M_and_X": [33, 52], "chosen_for": "a low top", "outcome": "By DFT, the molecule splits at another bond first, so only these products are given, as DFT relaxed them from the potential's. With the molecule's atoms taken from the products, the film relaxes 0.36 eV under this bond's reference, so their energy counts from that film. The steps' energies, and any difference from the path's start or end, don't allow for that.", "over_the_free_gas_and_the_bare_film_eV": {"products": {"r²SCAN+rVV10": -0.87, "r²SCAN": -0.61, "rev-vdW-DF2": -0.75, "PBE0-D3(BJ)": -0.86}}, "r²SCAN+rVV10": {"zero-point_energies_to_add_eV": {"products": 0.06}, "bare_film": {"M's_neighbours_Å": "S 2.14, S 2.14, S 2.15", "X's_neighbours_Å": "Ge 2.15, Ge 2.31", "angles_at_X_from_M_degrees": [105], "distances_Å": {"M–X": 2.15}, "Bader_charges": {"M": 1.31, "X": -0.62}, "gap_at_Γ_eV": {"r²SCAN+rVV10": 1.5, "PBE0-D3(BJ)": 2.79}}, "products": {"distances_Å": {"M–X": 3.81, "M–Y": 2.13, "Y–H": 2.94, "X–H": 1.35}, "Bader_charges": {"M": 1.52, "X": -0.35, "Y": -0.5, "H": 0.03}, "Y's_neighbours_Å": "Ge 2.13", "other_bonds_changed": {"made": {"Ge(M)–S": 1}}, "gap_at_Γ_eV": {"r²SCAN+rVV10": 2.05, "PBE0-D3(BJ)": 3.57}}, "atoms_about_M_in_the_products_Å": "Ge(M) 0.00 0.00 0.00; Cl(Y) 1.13 0.30 1.78; S 0.72 -1.83 -1.01; S -2.13 -0.18 0.66; S -0.35 1.59 -1.53; Ge -2.40 0.65 -1.42; S(X) 3.54 1.08 -0.89; H(H) 3.60 1.17 0.45; Ge 5.14 -0.46 -0.91", "rates": {"25 °C": {"free_energy_of_reaction_eV": -0.4}, "400 °C": {"free_energy_of_reaction_eV": 0.13}, "900 °C": {"free_energy_of_reaction_eV": 0.8}}}}, {"cell": 3, "atoms_M_and_X": [10, 69], "chosen_for": "being typical", "outcome": "The path has one saddle. The barrier counts from another minimum of the molecule's, which lies 0.06 eV under the path's start. The products' lowest form is 0.05 eV under the path's own end.", "over_the_free_gas_and_the_bare_film_eV": {"before the top": {"r²SCAN+rVV10": -0.36, "r²SCAN": -0.1, "rev-vdW-DF2": -0.34, "PBE0-D3(BJ)": -0.39}, "top": {"r²SCAN+rVV10": 0.87, "r²SCAN": 1.14, "rev-vdW-DF2": 0.73, "PBE0-D3(BJ)": 0.94}, "products": {"r²SCAN+rVV10": -0.13, "r²SCAN": 0.15, "rev-vdW-DF2": -0.16, "PBE0-D3(BJ)": -0.09}}, "barrier_eV": {"r²SCAN+rVV10": 1.23, "r²SCAN": 1.23, "rev-vdW-DF2": 1.06, "PBE0-D3(BJ)": 1.34}, "r²SCAN+rVV10": {"zero-point_energies_to_add_eV": {"before the top": 0.04, "top": 0.04, "products": 0.07}, "top's_imaginary_wavenumber_with_the_rest_of_the_film_held_per_cm": 100, "bare_film": {"M's_neighbours_Å": "S 2.17, S 2.27, S 2.27, S 2.29", "X's_neighbours_Å": "Ge 2.22, Ge 2.27", "angles_at_X_from_M_degrees": [82], "distances_Å": {"M–X": 2.27}, "Bader_charges": {"M": 1.38, "X": -0.74}, "gap_at_Γ_eV": {"r²SCAN+rVV10": 1.73, "PBE0-D3(BJ)": 3.0}}, "before the top": {"distances_Å": {"M–X": 2.26, "M–Y": 4.03, "Y–H": 1.32, "X–H": 3.51}, "Bader_charges": {"M": 1.38, "X": -0.72, "Y": -0.41, "H": 0.33}, "Y's_neighbours_Å": "H 1.32", "gap_at_Γ_eV": {"r²SCAN+rVV10": 1.76, "PBE0-D3(BJ)": 3.04}}, "top": {"distances_Å": {"M–X": 2.45, "M–Y": 2.56, "Y–H": 2.18, "X–H": 1.37}, "Bader_charges": {"M": 1.4, "X": -0.37, "Y": -0.64, "H": 0.13}, "gap_at_Γ_eV": {"r²SCAN+rVV10": 1.75, "PBE0-D3(BJ)": 3.07}}, "products": {"distances_Å": {"M–X": 4.02, "M–Y": 2.22, "Y–H": 4.4, "X–H": 1.35}, "Bader_charges": {"M": 1.48, "X": -0.3, "Y": -0.55, "H": -0.01}, "Y's_neighbours_Å": "Ge 2.22", "gap_at_Γ_eV": {"r²SCAN+rVV10": 1.69, "PBE0-D3(BJ)": 2.98}}, "atoms_about_M_at_the_top_Å": "Ge(M) 0.00 0.00 0.00; S -1.04 1.78 0.68; S 2.04 -0.39 -0.93; S(X) -0.42 -2.34 0.62; S -1.34 -0.60 -1.98; Cl(Y) 1.22 -0.16 2.24; H(H) 0.15 -2.01 1.82; Ge 1.71 -2.48 -0.31", "rates": {"25 °C": {"log10_prefactor_per_s": 12.3, "log10_rate_once_there_per_s": -8.4, "log10_rate_at_1_bar_per_s": -9.8, "its_range_over_the_methods": [-14.3, -7.4], "free_energy_of_reaction_eV": 0.36}, "400 °C": {"log10_prefactor_per_s": 12.4, "log10_rate_once_there_per_s": 3.2, "log10_rate_at_1_bar_per_s": -1.2, "its_range_over_the_methods": [-3.2, -0.1], "free_energy_of_reaction_eV": 0.9}, "900 °C": {"log10_prefactor_per_s": 12.4, "log10_rate_once_there_per_s": 7.1, "log10_rate_at_1_bar_per_s": 1.9, "its_range_over_the_methods": [0.7, 2.5], "free_energy_of_reaction_eV": 1.59}}}, "doubts": ["Some of these results are doubtful; see the notes after them."], "notes_on_the_results": {"doubts": ["The path's stretches weren't all joined by saddles' own descents, so it may have a further hump."]}}, {"cell": 3, "atoms_M_and_X": [24, 37], "chosen_for": "being typical", "outcome": "The path has one saddle.", "over_the_free_gas_and_the_bare_film_eV": {"before the top": {"r²SCAN+rVV10": -0.36, "r²SCAN": -0.1, "rev-vdW-DF2": -0.34, "PBE0-D3(BJ)": -0.39}, "top": {"r²SCAN+rVV10": 0.85, "r²SCAN": 1.13, "rev-vdW-DF2": 0.76, "PBE0-D3(BJ)": 0.97}, "products": {"r²SCAN+rVV10": 0.14, "r²SCAN": 0.4, "rev-vdW-DF2": 0.15, "PBE0-D3(BJ)": 0.15}}, "barrier_eV": {"r²SCAN+rVV10": 1.21, "r²SCAN": 1.23, "rev-vdW-DF2": 1.09, "PBE0-D3(BJ)": 1.37}, "r²SCAN+rVV10": {"zero-point_energies_to_add_eV": {"before the top": 0.04, "top": -0.01, "products": 0.07}, "top's_imaginary_wavenumber_with_the_rest_of_the_film_held_per_cm": 412, "bare_film": {"M's_neighbours_Å": "S 2.22, S 2.22, S 2.23, S 2.24", "X's_neighbours_Å": "Ge 2.22, Ge 2.23", "angles_at_X_from_M_degrees": [106], "distances_Å": {"M–X": 2.22}, "Bader_charges": {"M": 1.41, "X": -0.7}, "gap_at_Γ_eV": {"r²SCAN+rVV10": 1.73, "PBE0-D3(BJ)": 3.0}}, "before the top": {"distances_Å": {"M–X": 2.21, "M–Y": 3.73, "Y–H": 1.32, "X–H": 3.33}, "Bader_charges": {"M": 1.4, "X": -0.68, "Y": -0.41, "H": 0.33}, "Y's_neighbours_Å": "H 1.32", "gap_at_Γ_eV": {"r²SCAN+rVV10": 1.77, "PBE0-D3(BJ)": 3.04}}, "top": {"distances_Å": {"M–X": 2.37, "M–Y": 2.71, "Y–H": 1.84, "X–H": 1.44}, "Bader_charges": {"M": 1.4, "X": -0.5, "Y": -0.61, "H": 0.26}, "gap_at_Γ_eV": {"r²SCAN+rVV10": 1.69, "PBE0-D3(BJ)": 2.96}}, "products": {"distances_Å": {"M–X": 3.43, "M–Y": 2.15, "Y–H": 2.74, "X–H": 1.35}, "Bader_charges": {"M": 1.52, "X": -0.31, "Y": -0.53, "H": 0.01}, "Y's_neighbours_Å": "Ge 2.15", "gap_at_Γ_eV": {"r²SCAN+rVV10": 1.8, "PBE0-D3(BJ)": 3.08}}, "atoms_about_M_at_the_top_Å": "Ge(M) 0.00 0.00 0.00; S -2.11 0.25 0.59; S 0.35 1.94 -1.07; S -0.36 -1.52 -1.73; S(X) 0.90 -1.65 1.45; H(H) 1.56 -0.51 2.05; Cl(Y) 1.06 1.25 2.16; Ge -1.87 2.13 -0.67; Ge 2.33 -3.08 0.35; S 4.37 -0.09 2.81", "rates": {"25 °C": {"log10_prefactor_per_s": 13.3, "log10_rate_once_there_per_s": -7.1, "log10_rate_at_1_bar_per_s": -8.6, "its_range_over_the_methods": [-13.3, -7.0], "free_energy_of_reaction_eV": 0.63}, "400 °C": {"log10_prefactor_per_s": 13.0, "log10_rate_once_there_per_s": 3.9, "log10_rate_at_1_bar_per_s": -0.6, "its_range_over_the_methods": [-2.6, 0.2], "free_energy_of_reaction_eV": 1.17}, "900 °C": {"log10_prefactor_per_s": 12.9, "log10_rate_once_there_per_s": 7.7, "log10_rate_at_1_bar_per_s": 2.3, "its_range_over_the_methods": [1.1, 2.8], "free_energy_of_reaction_eV": 1.86}}}}], "run_times": ["r²SCAN+rVV10 relaxation of the film alone, in VASP, 3 runs (102 atoms): 590 to 941 s each on 16 vCPUs (AMD EPYC).", "a search for the reaction's paths with the learned potential PET-MAD and D3(BJ), 3 runs (104 atoms): 2,841 to 4,119 s each on 8 vCPUs (AMD EPYC).", "r²SCAN+rVV10 search for the saddle and its two sides, in VASP, with the learned potential PET-MAD choosing the steps, 6 runs (104 atoms): 5,336 to 19,953 s each on 16 vCPUs (AMD EPYC, Intel Xeon).", "r²SCAN+rVV10 relaxation of the products, in VASP, with the learned potential PET-MAD choosing the steps, 7 runs (104 atoms): 453 to 1,174 s each on 16 vCPUs (AMD EPYC, Intel Xeon).", "single points in r²SCAN+rVV10, then rev-vdW-DF2, then r²SCAN, then PBE0-D3(BJ), in VASP, 22 runs (2 to 104 atoms): 176 to 12,853 s each on 16 vCPUs (AMD EPYC, Intel Xeon).", "r²SCAN+rVV10 vibrations of the reacting atoms, by finite differences, in VASP, 24 runs (102 to 104 atoms): 2,001 to 13,326 s each on 16 vCPUs (AMD EPYC, Intel Xeon).", "r²SCAN+rVV10 single points with no spin, opposed spins and as a triplet, in VASP, 12 runs (104 atoms): 1,314 to 8,008 s each on 16 vCPUs (AMD EPYC, Intel Xeon).", "r²SCAN+rVV10 relaxation of the film once the gas is taken out, in VASP, with the learned potential PET-MAD choosing the steps, 8 runs (102 atoms): 1,000 to 3,056 s each on 16 vCPUs (AMD EPYC, Intel Xeon).", "r²SCAN+rVV10 relaxation and vibrations of the free gas, in VASP (2 atoms): 303 s on 16 vCPUs (Intel Xeon)."]}